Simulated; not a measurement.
{"formula": "Ir5AuZn6", "space_group": "Immm", "property": "electric field gradients and quadrupole couplings", "method": {"name": "r²SCAN", "program": "dft", "known_error": "These runs use's own PAW data, which differ from the ground state's."}, "notes": ["The gradients are for atoms at rest. Vzz is the tensor's principal value of largest size. A coupling is the size of eQVzz/h, for the isotope's tabulated quadrupole moment Q (Stone, IAEA, INDC(NDS)-0833, 2021). A site's number counts its element's sites in the structure's order.", "Spin–orbit coupling is left out, which can move the gradients at and beside Ir and Au. In our tests it moved some heavy elements' by next to nothing, and Bi's in Bi₂Se₃ by over half."], "caution": "Some of these results are doubtful; see the notes after them.", "values": {"sites": {"Ir1": {"Vzz_1e21_V_per_m2": 12.8, "asymmetry": 0.05, "isotope": "191Ir", "quadrupole_coupling_size_MHz": 252, "highest_NQR_line_MHz": 126}, "Ir2": {"Vzz_1e21_V_per_m2": -5.16, "asymmetry": 0.04, "isotope": "191Ir", "quadrupole_coupling_size_MHz": 102, "highest_NQR_line_MHz": 50.9}, "Ir3": {"Vzz_1e21_V_per_m2": null}, "Au": {"Vzz_1e21_V_per_m2": -4.78, "asymmetry": 0.87, "Vzz_axis": "along a", "isotope": "197Au", "quadrupole_coupling_size_MHz": 63.2, "highest_NQR_line_MHz": 35.4}, "Zn1": {"Vzz_1e21_V_per_m2": 2.04, "asymmetry": 0.91, "isotope": "67Zn", "quadrupole_coupling_size_MHz": 6.01, "highest_NQR_line_MHz": 1.61}, "Zn2": {"Vzz_1e21_V_per_m2": 1.85, "asymmetry": 0.06, "isotope": "67Zn", "quadrupole_coupling_size_MHz": 5.46, "highest_NQR_line_MHz": 1.64}}}, "structure": {"cell": {"a": 4.255, "b": 6.088, "c": 12.763}, "sites": [["Ir", "2a", 0, 0, 0], ["Ir", "4i", 0, 0, 0.3371], ["Ir", "4j", 0.5, 0, 0.1673], ["Au", "2d", 0.5, 0, 0.5], ["Zn", "4h", 0, 0.2605, 0.5], ["Zn", "8l", 0, 0.2445, 0.17]], "relaxed_in": "r²SCAN", "starting_structure": "a calculated one from the Alexandria database"}, "ground_state": {"method": "r²SCAN", "program": "dft", "energy_above_hull_meV_per_atom": 37, "magnetic_order": "none"}, "notes_on_the_results": {"notes": ["In 10²¹ V/m², Vzz comes out as +1.5 (asymmetry 0.04) at Ir3. That isn't given as a value, since it changes much with the k-points.", "At Au, a coarser mesh of k-points changes the gradient by 6%.", "By Löwdin's projections in the DFT code, Au's d orbitals hold 9.72 electrons, and dxy + dx²−y² − (dxz + dyz)/2 − dz² is 0.00, with z along the axis of Vzz. These counts move charge from anions to cations, so they compare only between sites with like neighbours, and to about 0.03 electron. A positive imbalance makes Vzz more positive, but uneven p orbitals, which aren't counted, often outweigh it.", "The gradient at Au is less sure than the known error says. Those of linear gold(I) were 11 to 38% too small, and those of square-planar gold(III) up to 1.9 mm/s off, most of all where the measured one is near zero.", "The gradient at Ir1 and Ir2 is less sure than the known error says.", "At Ir1, Ir2, Zn1 and Zn2, a coarser mesh of k-points may change the gradient by up to a quarter, or by 0.04 × 10²¹ V/m² where it is small.", "Where the asymmetry is near 1, Vzz's sign and axis say little.", "The remaining notes are on the crystal's structure and ground state.", "Spin–orbit coupling takes the ground state's density of states at the Fermi level from 0.34 to 0.42 per eV per atom."]}, "run_times": {"this_property": ["r²SCAN single point with electric field gradients (12 atoms, 1,125 k-points): 2.9 min on 4 vCPUs (Intel Xeon).", "r²SCAN single point with electric field gradients on a coarser k-mesh as a check (12 atoms, 540 k-points): 56 s on 4 vCPUs (Intel Xeon).", "r²SCAN single point (12 atoms, 540 k-points): 66 s on 4 vCPUs (Intel Xeon).", "Together these used 20 vCPU-minutes."]}}